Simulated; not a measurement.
{"formula": "Na(N2H4)2(BH4)", "space_group": "Cc", "property": "elastic stiffness", "method": {"name": "r²SCAN, from the stresses under strains of about 1% with the atoms relaxed, at 0 K", "program": "dft", "known_error": "In our tests of r²SCAN on semiconductors and insulators without moments, the bulk modulus was typically 6% from the measured one (167 crystals), and the shear modulus 4%, mostly too high (57)."}, "notes": ["The constants are the independent ones, in Voigt's notation, with x along a and y in the plane of a and b.", "The first three moduli are a polycrystal's, as Hill's means of Reuss's and Voigt's bounds, and they give the sound speeds and the Debye temperature. The hydrostatic bulk modulus is a single crystal's, in the limit of zero pressure. The minimum conductivity is Cahill's estimate of what vibrations alone would carry in the same solid fully disordered, at high temperature, and isn't the crystal's.", "An elastically stable crystal can still have unstable vibrations.", "The remaining notes are on the crystal's structure and ground state.", "The gap in r²SCAN is typically 20 to 30% too narrow, by our tests."], "values": {"bulk_modulus_GPa": 13.4, "shear_modulus_GPa": 5.5, "young_modulus_GPa": 14.4, "poisson_ratio": 0.32, "elastically_stable": true, "elastic_constants_GPa": {"C11": 25.8, "C12": 11.2, "C13": 6.6, "C22": 21.3, "C23": 7.1, "C33": 24.9, "C44": 4.1, "C55": 5.2, "C66": 4.5, "C15": -3.2, "C25": -1.2, "C35": 0.7, "C46": -1.4}, "density_g_per_cm3": 1.13, "hydrostatic_bulk_modulus_GPa": 13.2, "bulk_modulus_bounds_GPa": [13.2, 13.5], "shear_modulus_bounds_GPa": [5.0, 5.9], "universal_anisotropy_index": 0.92, "bulk_over_shear_modulus": 2.45, "young_moduli_along_x_y_z_GPa": [18.1, 15.7, 21.7], "linear_compressibilities_along_x_y_z_per_TPa": [22.2, 27.5, 26.0], "longitudinal_sound_speed_km_per_s": 4.27, "transverse_sound_speed_km_per_s": 2.19, "mean_sound_speed_km_per_s": 2.46, "debye_temperature_K": 361, "minimum_lattice_thermal_conductivity_W_per_m_K": 1.2}, "structure": {"cell": {"a": 6.333, "b": 11.392, "c": 8.457, "beta": 101.6}, "sites": [["Na", "4a", 0, 0.077, 0.0011], ["B", "4a", 0.2232, 0.2515, 0.2496], ["N", "4a", 0.1973, 0.0924, 0.6558], ["N", "4a", 0.2127, 0.434, 0.668], ["N", "4a", 0.2918, 0.4086, 0.837], ["N", "4a", 0.2856, 0.0778, 0.8261], ["H", "4a", 0.0664, 0.2671, 0.14], ["H", "4a", 0.0751, 0.3874, 0.628], ["H", "4a", 0.0739, 0.1505, 0.6486], ["H", "4a", 0.1716, 0.373, 0.8855], ["H", "4a", 0.1712, 0.4797, 0.1619], ["H", "4a", 0.1683, 0.2473, 0.3803], ["H", "4a", 0.3085, 0.1323, 0.6023], ["H", "4a", 0.3119, 0.1597, 0.2255], ["H", "4a", 0.3362, 0.007, 0.3398], ["H", "4a", 0.3474, 0.3331, 0.2513], ["H", "4a", 0.405, 0.3448, 0.8411], ["H", "4a", 0.4192, 0.1293, 0.8564]], "relaxed_in": "r²SCAN", "starting_structure": "a calculated one from the Materials Cloud three-dimensional crystals database, as copied in the data set Massive Atomic Diversity"}, "ground_state": {"method": "r²SCAN", "program": "dft", "energy_above_hull_meV_per_atom": 227, "magnetic_order": "none"}, "run_times": {"this_property": ["r²SCAN relaxation in a fixed cell for the elastic constants, 9 runs (36 atoms, 75 k-points): from 10 s (1 step) to 41 s (7 steps) on 16 vCPUs (AMD EPYC), summing to 4.1 min."]}}